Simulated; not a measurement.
{"material": "amorphous SiO₂/largely crystalline HfO₂ with an oxide layer of 75% Sr and 25% Zr", "family": "dipole layers between amorphous silica and largely crystalline hafnia", "design": {"dopant": "Sr", "codopant": "Zr", "share": 25}, "added_cations_1e14_per_cm2": {"Sr": 5.44, "Zr": 1.81}, "method": "Learned potentials made this structure. NEP89 quenched the two films, and PET-MAD relaxed them, and then, with every mass set to 25 u, melted the middle of the stack at 5000 K, held it at 3200 K for 4.5 ps, cooled it to 1400 K in 9 ps and then to 100 K, and relaxed it. r²SCAN at 500 eV (PAW, Γ point, dipole correction) then relaxed it for up to 12 steps, towards 0.12 eV/Å. Atoms tagged 0 stayed where the potentials put them, and those tagged 2 moved as one body. The undoped stacks' and crystalline oxides' values were calculated beforehand in the DFT code, with the same PAW files. A threshold shift is the vacuum step of a blank, which is the same stack with a layer of HfO₂, less this stack's.", "check_against_measurements": "This method missed its check: for six elements, differences between mean shifts were 0.32 V off, where 0.25 was allowed and predicting no change gives 0.44. That supports a large change's direction, and not its size. The other quantities are unchecked. Measured with Sr alone, in other stacks: the most negative of five caps of unknown dose (Kirsch et al., Applied Physics Letters, 2008), whose shifts were 0.25 to 0.6 V in size (Sivasubramani et al., VLSI Symposium 2007). No measured shift was compared for Zr.", "limits": "There is no silicon channel, gate metal or fixed charge, and the layer was put at the interface by hand. The potentials have no explicit long-range electrostatics. PET-MAD's energies favour large dipoles more than r²SCAN's do, so it probably exaggerates differences between layers. The slab's free faces can set its gap. The melt's height is fixed by an assumed volume for each oxide, which the added thickness mostly repeats.", "note": "This is one small glass. Its step scatters from glass to glass by 0.6 to 1.2 V, depending on the layer, so only the mean of many is a prediction. A state's shares are as the DFT code divides it among the atoms, and another division would give other shares.", "zero_of_the_shifts": "The blank only adds HfO₂ to HfO₂, which should shift nothing, yet its vacuum step lies 0.26 ± 0.05 V from that of the stack with no layer, for an unknown cause. So the zero of these shifts is unsure by about that much, and those from the blank were mostly more negative than the measured ones.", "threshold_shift_of_all_cells_V": {"mean": -1.057, "standard_error": 0.075, "cells": 128, "mean_from_the_stack_with_no_layer": -0.793}, "r2SCAN": {"vacuum_step_hafnia_less_silica_eV": -1.094, "slab_gap_eV": 4.055, "highest_filled_state_shares": {"Si": 0.05, "O": 0.94, "Hf": 0.0, "Zr": 0.0, "Sr": 0.01}, "lowest_empty_state_shares": {"Si": 0.0, "O": 0.41, "Hf": 0.59, "Zr": 0.0, "Sr": 0.0}, "threshold_shift_V": -0.311, "largest_force_left_eV_per_angstrom": 0.1, "dopants": {"Sr": {"effective_coordination_number": 5.82, "oxygen_bond_angstrom": 2.59, "share_of_its_oxygens_on_Si": 0.45, "share_of_its_oxygens_on_Hf": 0.64}, "Zr": {"effective_coordination_number": 5.09, "oxygen_bond_angstrom": 2.061, "share_of_its_oxygens_on_Si": 0.33, "share_of_its_oxygens_on_Hf": 0.56}}, "Si_O_Si_bridges": 41, "oxygens_on_one_Si": 14, "O_O_bonds": 0}, "structure_from_the_learned_potentials": {"cell_angstrom": [10.5, 10.5, 29.0], "elements": "Si O Si O O Si Si O Si O O O O Si O Si O O O O Si O Si O O Si Si Si O O O O Si O O Si O O O Si O O O Si O Si O O O O O O O Si Si O O O O O O O Si Si Si O Si O O Si O O O Hf O O O Hf Hf O Hf O O O O O O O O O O Hf O O O Hf O O O Hf O O O O O Hf O O O Hf O Hf O Hf Hf O Hf O O O O O Hf Hf O Hf Hf O O O Hf O Hf Hf O O Hf O O O Hf O Hf Hf O O O Zr O O O Sr Sr O Sr Sr O O O Sr Sr Zr", "tags": "000011000110111111111010000111101010110101001101010011001110000000001100122111212212122122211111112122112221221221221211122211112212211221222111111111111111111111", "positions_angstrom": [[4.75, 7.036, 8.674], [2.42, 5.132, 5.928], [0.911, 1.338, 6.193], [9.968, 1.146, 5.424], [7.087, 3.162, 12.645], [7.27, 5.589, 9.323], [4.015, 5.354, 6.306], [6.361, 6.863, 8.884], [9.177, 10.267, 5.857], [10.321, 7.57, 9.964], [3.913, 2.226, 11.704], [8.077, 5.046, 8.027], [3.273, 3.912, 15.706], [3.479, 1.047, 10.61], [6.523, 4.534, 10.309], [1.24, 8.842, 13.117], [2.771, 4.37, 10.492], [9.95, 6.085, 12.217], [4.306, 1.065, 9.245], [1.95, 8.929, 9.531], [1.707, 4.834, 9.354], [4.184, 5.686, 7.915], [3.002, 8.615, 10.711], [8.884, 2.545, 8.139], [4.571, 6.675, 5.518], [6.017, 2.934, 6.281], [1.333, 4.062, 6.522], [6.471, 4.5, 11.976], [2.322, 8.015, 12.097], [2.584, 4.081, 13.163], [3.726, 10.004, 11.219], [9.097, 10.41, 7.497], [0.916, 2.513, 17.362], [2.568, 8.235, 5.537], [1.886, 1.344, 10.483], [8.727, 3.839, 7.166], [0.916, 10.138, 12.158], [6.887, 1.055, 9.848], [7.56, 3.459, 6.076], [9.902, 6.138, 10.627], [10.188, 4.301, 6.528], [3.069, 6.35, 14.88], [1.618, 2.688, 5.687], [0.97, 7.788, 8.89], [1.845, 6.395, 8.913], [0.482, 0.907, 11.199], [4.386, 8.223, 7.614], [10.136, 1.89, 12.118], [6.209, 0.022, 7.533], [9.928, 0.621, 9.925], [0.701, 8.116, 7.355], [10.209, 9.089, 5.337], [0.2, 4.846, 10.019], [3.484, 3.823, 11.839], [6.171, 10.5, 5.903], [0.667, 1.459, 7.793], [8.352, 6.212, 10.304], [4.849, 4.573, 12.256], [4.137, 7.545, 10.152], [5.818, 1.536, 5.442], [7.659, 10.104, 5.327], [1.819, 3.884, 8.043], [4.148, 8.184, 5.991], [5.887, 1.155, 8.643], [1.2, 8.951, 6.051], [4.926, 4.071, 5.888], [9.696, 1.158, 8.383], [5.078, 9.391, 5.402], [2.346, 1.994, 17.785], [2.457, 4.849, 14.645], [1.77, 10.483, 6.063], [5.759, 2.565, 7.852], [2.136, 4.143, 19.928], [4.308, 2.482, 23.249], [0.308, 9.485, 21.66], [7.463, 4.338, 20.081], [9.623, 10.061, 18.383], [0.801, 9.354, 19.332], [6.974, 7.731, 22.146], [8.879, 3.605, 15.73], [4.311, 5.98, 23.248], [3.165, 0.732, 23.67], [0.279, 1.645, 16.125], [5.607, 7.73, 23.618], [8.771, 6.254, 14.97], [0.31, 5.984, 21.66], [5.559, 9.484, 21.662], [9.921, 4.782, 19.481], [0.355, 4.231, 23.615], [8.084, 2.481, 21.857], [8.087, 5.982, 21.855], [3.069, 2.187, 19.588], [9.542, 7.865, 19.628], [0.66, 6.752, 17.138], [7.494, 0.84, 20.07], [4.438, 4.706, 17.274], [8.121, 0.265, 15.775], [10.159, 2.217, 18.407], [8.415, 4.232, 23.668], [1.353, 5.758, 18.965], [5.556, 2.483, 21.662], [3.166, 7.732, 23.67], [4.7, 3.203, 18.601], [5.681, 1.3, 16.632], [0.305, 2.48, 21.657], [9.56, 2.48, 23.245], [3.164, 4.232, 23.673], [6.598, 9.793, 18.147], [5.606, 4.231, 23.618], [9.563, 9.481, 23.248], [5.844, 4.573, 15.779], [9.559, 5.98, 23.245], [0.358, 0.733, 23.617], [8.787, 1.91, 16.668], [1.723, 4.232, 22.144], [2.836, 9.483, 21.858], [5.959, 1.423, 18.574], [5.559, 5.981, 21.661], [1.719, 9.144, 17.591], [7.062, 5.832, 12.714], [7.686, 2.576, 18.221], [8.417, 0.734, 23.672], [4.31, 9.482, 23.247], [6.973, 0.732, 22.147], [7.009, 7.714, 19.995], [8.386, 6.17, 19.547], [10.054, 5.334, 16.26], [4.378, 8.732, 16.532], [2.834, 2.483, 21.859], [2.837, 5.981, 21.858], [8.063, 9.448, 19.479], [5.606, 0.733, 23.619], [1.723, 0.731, 22.143], [2.669, 7.839, 16.28], [6.683, 7.962, 15.166], [8.085, 9.482, 21.864], [1.725, 7.732, 22.144], [1.676, 0.624, 20.036], [8.416, 7.729, 23.672], [0.357, 7.733, 23.616], [6.972, 4.232, 22.144], [4.402, 0.72, 19.543], [6.136, 9.897, 15.918], [8.916, 2.978, 19.819], [5.694, 6.26, 17.735], [5.54, 0.001, 14.18], [8.412, 5.997, 17.548], [8.498, 7.298, 13.179], [3.066, 6.161, 17.841], [0.836, 4.918, 14.754], [1.756, 7.594, 19.928], [9.565, 3.836, 13.281], [4.694, 8.26, 19.124], [0.908, 4.144, 17.335], [10.326, 9.57, 15.946], [7.775, 0.718, 11.886], [7.499, 8.764, 12.461], [1.978, 8.957, 14.59], [10.263, 8.362, 13.585], [5.207, 8.343, 13.105], [5.168, 2.481, 14.477], [6.922, 6.197, 16.139]]}, "structure_after_r2SCAN": {"cell_angstrom": [10.5, 10.5, 29.0], "elements": "Si O Si O O Si Si O Si O O O O Si O Si O O O O Si O Si O O Si Si Si O O O O Si O O Si O O O Si O O O Si O Si O O O O O O O Si Si O O O O O O O Si Si Si O Si O O Si O O O Hf O O O Hf Hf O Hf O O O O O O O O O O Hf O O O Hf O O O Hf O O O O O Hf O O O Hf O Hf O Hf Hf O Hf O O O O O Hf Hf O Hf Hf O O O Hf O Hf Hf O O Hf O O O Hf O Hf Hf O O O Zr O O O Sr Sr O Sr Sr O O O Sr Sr Zr", "tags": "000011000110111111111010000111101010110101001101010011001110000000001100122111212212122122211111112122112221221221221211122211112212211221222111111111111111111111", "positions_angstrom": [[4.75, 7.036, 8.674], [2.42, 5.132, 5.928], [0.911, 1.338, 6.193], [9.968, 1.146, 5.424], [7.2, 3.264, 12.583], [7.257, 5.581, 9.308], [4.015, 5.354, 6.306], [6.361, 6.863, 8.884], [9.177, 10.267, 5.857], [10.286, 7.566, 9.91], [3.968, 2.189, 11.599], [8.077, 5.046, 8.027], [3.4, 3.925, 15.428], [3.483, 1.013, 10.537], [6.454, 4.562, 10.279], [1.274, 8.789, 12.974], [2.893, 4.377, 10.369], [9.993, 6.141, 12.176], [4.29, 1.008, 9.166], [1.957, 8.944, 9.47], [1.742, 4.845, 9.336], [4.184, 5.686, 7.915], [2.994, 8.604, 10.649], [8.884, 2.545, 8.139], [4.571, 6.675, 5.518], [6.017, 2.934, 6.281], [1.333, 4.062, 6.522], [6.482, 4.556, 11.947], [2.291, 7.916, 11.961], [2.526, 4.031, 12.957], [3.719, 9.98, 11.169], [9.097, 10.41, 7.497], [1.154, 2.482, 17.038], [2.568, 8.235, 5.537], [1.898, 1.346, 10.429], [8.727, 3.839, 7.166], [0.988, 10.073, 12.013], [6.856, 1.079, 9.866], [7.56, 3.459, 6.076], [9.92, 6.135, 10.599], [10.188, 4.301, 6.528], [3.266, 6.346, 14.539], [1.618, 2.688, 5.687], [0.97, 7.788, 8.89], [1.862, 6.41, 8.916], [0.505, 0.875, 11.149], [4.386, 8.223, 7.614], [10.196, 1.818, 12.123], [6.209, 0.022, 7.533], [9.925, 0.613, 9.906], [0.701, 8.116, 7.355], [10.209, 9.089, 5.337], [0.253, 4.837, 10.037], [3.531, 3.779, 11.722], [6.171, 10.5, 5.903], [0.667, 1.459, 7.793], [8.367, 6.122, 10.305], [4.864, 4.497, 12.27], [4.151, 7.54, 10.14], [5.818, 1.536, 5.442], [7.659, 10.104, 5.327], [1.819, 3.884, 8.043], [4.148, 8.184, 5.991], [5.887, 1.155, 8.643], [1.2, 8.951, 6.051], [4.926, 4.071, 5.888], [9.696, 1.158, 8.383], [5.078, 9.391, 5.402], [2.588, 1.963, 17.456], [2.562, 4.874, 14.4], [1.77, 10.483, 6.063], [5.759, 2.565, 7.852], [2.372, 4.09, 19.583], [4.534, 2.425, 22.891], [0.533, 9.428, 21.302], [7.681, 4.277, 19.731], [9.845, 10.021, 18.074], [1.018, 9.302, 19.024], [7.199, 7.675, 21.788], [9.092, 3.544, 15.487], [4.536, 5.923, 22.89], [3.39, 0.675, 23.312], [0.527, 1.6, 15.805], [5.832, 7.673, 23.26], [8.887, 6.086, 14.734], [0.535, 5.927, 21.302], [5.784, 9.427, 21.304], [10.119, 4.74, 19.091], [0.58, 4.174, 23.257], [8.309, 2.425, 21.499], [8.312, 5.925, 21.497], [3.309, 2.133, 19.256], [9.749, 7.818, 19.321], [0.742, 6.739, 16.975], [7.701, 0.782, 19.719], [4.595, 4.667, 16.985], [8.341, 0.223, 15.406], [10.404, 2.167, 18.089], [8.64, 4.175, 23.31], [1.541, 5.733, 18.674], [5.781, 2.426, 21.304], [3.392, 7.676, 23.312], [4.934, 3.141, 18.278], [5.826, 1.214, 16.287], [0.53, 2.424, 21.3], [9.785, 2.424, 22.887], [3.389, 4.176, 23.315], [6.841, 9.738, 17.769], [5.831, 4.174, 23.26], [9.788, 9.424, 22.89], [5.991, 4.453, 15.531], [9.784, 5.924, 22.887], [0.583, 0.676, 23.259], [9.046, 1.834, 16.342], [1.948, 4.175, 21.786], [3.062, 9.426, 21.5], [6.17, 1.372, 18.21], [5.784, 5.924, 21.303], [1.984, 9.09, 17.312], [6.936, 5.963, 12.642], [7.914, 2.491, 17.872], [8.642, 0.677, 23.315], [4.536, 9.425, 22.889], [7.198, 0.675, 21.789], [7.205, 7.665, 19.641], [8.588, 6.124, 19.24], [10.18, 5.304, 16.084], [4.628, 8.693, 16.102], [3.059, 2.426, 21.502], [3.062, 5.924, 21.5], [8.272, 9.392, 19.136], [5.832, 0.677, 23.262], [1.948, 0.674, 21.785], [2.914, 7.801, 15.995], [7.004, 7.937, 14.789], [8.31, 9.425, 21.506], [1.95, 7.675, 21.786], [1.909, 0.568, 19.69], [8.641, 7.672, 23.314], [0.582, 7.676, 23.258], [7.198, 4.175, 21.786], [4.636, 0.645, 19.189], [6.38, 9.873, 15.543], [9.118, 2.91, 19.462], [5.804, 6.253, 17.364], [5.806, -0.021, 13.8], [8.486, 5.96, 17.26], [8.507, 7.376, 13.085], [3.219, 6.162, 17.489], [0.963, 5.054, 14.556], [1.993, 7.566, 19.618], [9.734, 3.87, 13.11], [4.888, 8.295, 18.808], [1.127, 4.106, 17.026], [10.526, 9.497, 15.735], [7.78, 0.707, 11.91], [7.578, 8.756, 12.158], [2.088, 8.92, 14.39], [10.294, 8.389, 13.492], [5.32, 8.22, 12.806], [5.232, 2.43, 14.223], [7.055, 6.108, 15.794]]}, "run_times": ["melt and quench of 2 cells with the learned potential PET-MAD, 64 runs (162 atoms): 3,407 to 6,170 s each on 4 vCPUs (AMD EPYC).", "r²SCAN relaxation, 128 runs (162 atoms): 111 to 1,262 s each on 16 vCPUs (AMD EPYC, Intel Xeon).", "HSE06 single point, 4 runs (162 atoms): 439 to 702 s each on 16 vCPUs (AMD EPYC)."]}